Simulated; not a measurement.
{"formula": "PbCrO(BO3)", "space_group": "Pnma", "property": "lattice thermal conductivity", "of": {"temperature_K": 300}, "method": {"name": "the phonons' Boltzmann equation with three-phonon, four-phonon and isotope scattering but none by spins, and wave-like tunnelling between branches, on forces from r²SCAN+U", "program": "The DFT code, phono3py 4.13 and FourPhonon 1.3, with our own scripts for the force constants", "known_error": "In our test of r²SCAN near 300 K on 44 crystals that are bonded in three dimensions, it lay typically 13% above single crystals' measured values and 50% above polycrystals', and one in ten was off by a factor of 2. None of those was a metal or a magnet, or held hydrogen."}, "notes": ["The conductivity is a mean over directions, for the perfect lattice as it is at 0 K, whether or not that survives to this temperature.", "The force constants were fitted to the forces in 50 randomly displaced supercells, with Born charges found by perturbation theory with PBEsol+U, on the crystal as relaxed in that, with a U of 2.8 eV on Cr.", "The forces are those of the antiferromagnetic state that was calculated, at 0 K. Heat that the spins carry is left out, and so is their scattering of phonons. That scattering would lower the lattice's part, above all where the spins are disordered. In our test at 300 K, MnF₂, MnO and MnTe, and NiO and Fe₂O₃ with a U, came out at 0.7 to 1.4 times their measured conductivities, but Cr₂O₃ at 3.4 times.", "The strongest bonds set the cubic forces' share, which says little of a loosely held atom.", "The carriers' medians are weighted by the heat that each mode carries, and that of the free path needn't be the product of the other two. These medians follow whichever modes still carry the heat, so more scattering can raise them.", "The carriers' speed along a direction is only its part that way, and the figures that name no direction are of the mean.", "Branches are counted from the lowest at each wavevector.", "The phonons' mesh has 175 wavevectors, and a listed mode's share of the heat is that of all its equivalent wavevectors together. The modes nearest Γ also stand for the longer waves that the mesh misses, so their shares, and those of the lowest frequencies, depend on the mesh.", "Tunnelling between branches is in the conductivity, and is left out of the shares of the heat and of the medians.", "The heat capacity and the diffusivity too are the vibrations' alone.", "Wavevectors q are in the reciprocal axes of the conventional cell.", "The vibrations are calculated without spin–orbit coupling, which can shift them with such heavy atoms.", "The remaining notes are on the crystal's structure and ground state.", "In our tests on oxides, the gap in r²SCAN with a U missed measured ones by 0.5 eV on average, and was about as often too wide as too narrow.", "With spin–orbit coupling a gap in r²SCAN+U is usually too narrow, so it needn't be nearer the real one than the gap without.", "r²SCAN+U can choose the wrong magnetic order, or give one to a crystal that really has none."], "structure": {"cell": {"a": 7.079, "b": 5.974, "c": 8.087}, "sites": [["Pb", "4c", 0.0698, 0.25, 0.3654], ["Cr", "4a", 0, 0, 0], ["B", "4c", 0.276, 0.25, 0.7652], ["O", "4c", 0.1688, 0.25, 0.9084], ["O", "4c", 0.3973, 0.25, 0.3772], ["O", "8d", 0.1695, 0.5501, 0.195]], "relaxed_in": "r²SCAN+U (U = 1 eV on Cr)", "starting_structure": "a measured one from the Crystallography Open Database"}, "values": {"conductivity_W_per_m_K": 7.0, "conductivity_by_axis_W_per_m_K": {"a": 4.6, "b": 9.7, "c": 6.7}, "isotopically_pure_conductivity_W_per_m_K": 7.1, "conductivity_in_100_nm_grains_W_per_m_K": 3.9, "conductivity_by_axis_within_one_100_nm_grain_W_per_m_K": {"a": 2.6, "b": 5.4, "c": 3.6}, "frequency_below_which_heat_is_carried_in_100_nm_grains_cm-1": {"50%": 58, "90%": 306}, "percent_of_heat_by_the_lowest_three_branches_in_100_nm_grains": 53, "lattice_thermal_diffusivity_mm2_per_s": 3.1, "isochoric_heat_capacity_MJ_per_m3_K": 2.28, "heat_carriers": {"median_free_path_nm": 84, "median_speed_km_per_s": 2.4, "median_lifetime_ps": 40, "percent_of_heat_capacity_that_carries_half_the_heat": 0.61}, "heat_carriers_along_the_best_direction": {"median_speed_km_per_s": 2.1, "median_lifetime_ps": 41, "percent_of_heat_capacity_that_carries_half_the_heat": 0.36}, "heat_carriers_along_the_worst_direction": {"median_speed_km_per_s": 1.5, "median_lifetime_ps": 35, "percent_of_heat_capacity_that_carries_half_the_heat": 0.3}, "frequency_below_which_heat_is_carried_cm-1": {"50%": 42, "90%": 192}, "percent_of_heat_by_frequency_cm-1": {"0 to 50": 58, "50 to 100": 23, "100 to 150": 5, "150 to 200": 4, "200 to 250": 2, "250 to 300": 2, "300 to 350": 1, "over 350": 4}, "percent_of_heat_by_branch": {"1": 31, "2": 23, "3": 19, "4": 1, "5": 1, "6": 1, "7 to 84": 23}, "modes_that_carry_the_most_heat": [{"branch": 3, "at": "q = (0, 0, 1/5)", "equivalent_wavevectors": 2, "frequency_cm-1": 37, "speed_km_per_s": 4.1, "lifetime_ps": 76, "percent_of_heat": 4.6}, {"branch": 3, "at": "q = (0, 1/7, 0)", "equivalent_wavevectors": 2, "frequency_cm-1": 42, "speed_km_per_s": 4.1, "lifetime_ps": 79, "percent_of_heat": 4.6}, {"branch": 1, "at": "q = (0, 1/7, 1/5)", "equivalent_wavevectors": 4, "frequency_cm-1": 31, "speed_km_per_s": 2.4, "lifetime_ps": 110, "percent_of_heat": 4.2}, {"branch": 1, "at": "q = (1/5, 1/7, 1/5)", "equivalent_wavevectors": 8, "frequency_cm-1": 31, "speed_km_per_s": 2.8, "lifetime_ps": 45, "percent_of_heat": 4.0}, {"branch": 2, "at": "q = (0, 1/7, 0)", "equivalent_wavevectors": 2, "frequency_cm-1": 31, "speed_km_per_s": 3.6, "lifetime_ps": 83, "percent_of_heat": 3.7}, {"branch": 3, "at": "q = (0, 1/7, 1/5)", "equivalent_wavevectors": 4, "frequency_cm-1": 57, "speed_km_per_s": 3.3, "lifetime_ps": 42, "percent_of_heat": 2.8}, {"branch": 2, "at": "q = (1/5, 0, 0)", "equivalent_wavevectors": 2, "frequency_cm-1": 31, "speed_km_per_s": 3.0, "lifetime_ps": 71, "percent_of_heat": 2.7}, {"branch": 1, "at": "q = (0, 1/7, 0)", "equivalent_wavevectors": 2, "frequency_cm-1": 24, "speed_km_per_s": 2.8, "lifetime_ps": 100, "percent_of_heat": 2.7}], "heat_capacity_weighted_anharmonic_linewidth_percent_of_frequency": 1.2, "cubic_forces_at_classical_thermal_displacements_percent_of_harmonic": 13, "four_phonon_percent_of_heat_carrying_phonons_scattering": 7, "tunnelling_percent_of_conductivity": 4}, "ground_state": {"method": "r²SCAN+U", "program": "dft", "energy_above_hull_meV_per_atom": 0, "magnetic_order": "antiferromagnetic"}, "notes_on_the_results": {"notes": ["The conductivity would be 7% higher without four-phonon scattering, and unchanged in the relaxation-time approximation.", "Our own correction for the longest sound waves, which phono3py's mesh samples poorly, gives 18% of the conductivity.", "The grains' walls are taken to scatter every phonon. The conductivity in grains includes 0.26 W/(m K) of tunnelling, which was calculated again with the walls' scattering added to the modes' widths. The values by axis within one grain include tunnelling.", "Tunnelling isn't calculated again for the mean values without four-phonon scattering and with one isotope of each element, but is held at 0.26 W/(m K).", "By the fitted force constants, the lowest optical mode at Γ is 58 cm⁻¹, moving the atoms mostly along b, with 97% of its kinetic energy on Pb; and the lowest mode of the waves that double the cell, at q = (1/2, 0, 1/2), is 40 cm⁻¹, with 64% of its kinetic energy on Pb, 17% on Cr and 17% on O. A mode can be low because its atoms are heavy, so these shares needn't show which atom is held most loosely.", "A separate calculation of its harmonic spectrum, by frozen waves, found no imaginary mode at its own wavevectors."]}, "run_times": {"this_property": ["Drawing of randomly displaced supercells: 2 s on 4 vCPUs (AMD EPYC).", "r²SCAN+U single point, 54 runs (spin-polarised): from 15 s (84 atoms, 4 k-points) to 90 s (140 atoms, 2×2×2 k-mesh) on 16 vCPUs (AMD EPYC), summing to 32 min.", "PBEsol+U single point (28 atoms, 36 k-points, spin-polarised): 23 s on 4 vCPUs (AMD EPYC).", "PBEsol+U single point (28 atoms, 120 k-points, spin-polarised): 18 s on 16 vCPUs (AMD EPYC).", "PBEsol+U relaxation (28 atoms, 36 k-points, spin-polarised, 7 steps): 17 s on 16 vCPUs (AMD EPYC).", "PBEsol+U single point with band energies, 3 runs (28 atoms, 120 k-points, spin-polarised): from 18 s (bands at 9 k-points) to 28 s (bands at 75 k-points) on 16 vCPUs (AMD EPYC), summing to 71 s.", "PBEsol+U DFPT permittivity and Born charges with their ground state (28 atoms, 48 k-points, further k-points of its own for the field's response, spin-polarised): 69 s on 16 vCPUs (AMD EPYC).", "phono3py and FourPhonon, phonon Boltzmann transport with three-phonon scattering and randomly sampled four-phonon processes, after a fit of force constants to given forces (28 atoms, 175 three-phonon q-points): 4.3 min on 16 vCPUs (AMD EPYC).", "Together these used 10 vCPU-hours."]}}